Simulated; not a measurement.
{"formula": "Pt5GaSn", "space_group": "P4/mmm", "property": "plasma frequency and Fermi velocity", "method": {"name": "r²SCAN", "program": "The DFT code and BoltzTraP2 26.3.1", "known_error": "In our tests on 28 metals, its plasma frequencies missed the measured ones by 13% in the median and were mostly too high, most of all in the magnets Fe and FeSn, at 1.7 and 2.6 times the measured."}, "notes": ["BoltzTraP2 interpolated the bands from 1071 irreducible k-points. The sums over the Fermi surface are at 300 K, without spin–orbit coupling. The plasma frequency is Drude's, unscreened. All electrons are taken to have one mean free path λ, which isn't calculated. Correlations that make electrons heavier are left out."], "values": {"plasma_frequency_eV": 4.44, "rms_fermi_velocity_1e5_m_per_s": 5.22, "resistivity_times_mean_free_path_1e-16_ohm_m2": 14.9, "lowest_plasma_frequency_eV": 4.18, "highest_plasma_frequency_eV": 4.57, "resistivity_times_mean_free_path_along_best_axis_1e-16_ohm_m2": 14.6, "resistivity_times_mean_free_path_along_worst_axis_1e-16_ohm_m2": 15.6}, "structure": {"cell": {"a": 4.004, "c": 7.156}, "sites": [["Pt", "1a", 0, 0, 0], ["Pt", "4i", 0, 0.5, 0.2826], ["Ga", "1b", 0, 0, 0.5], ["Sn", "1c", 0.5, 0.5, 0]], "relaxed_in": "r²SCAN", "starting_structure": "a calculated one from the Alexandria database"}, "ground_state": {"method": "r²SCAN", "program": "dft", "energy_above_hull_meV_per_atom": 50, "magnetic_order": "none"}, "notes_on_the_results": {"notes": ["The plasma frequency is 4.57 eV in the ab plane and 4.18 along c, with a root mean square of 4.44. On their own k-mesh, these sums have 0.45 states per eV and atom at the Fermi level.", "The resistivity times λ is 14.6 × 10⁻¹⁶ Ω m² in the ab plane and 15.6 along c, with a harmonic mean of 14.9."]}, "run_times": {"this_property": ["r²SCAN single point with band energies, 2 runs (7 atoms, 384 k-points): 23 s (bands at 75 k-points) and 27 s (bands at 175 k-points) on 4 vCPUs (Intel Xeon).", "r²SCAN single point with band energies, 5 runs (7 atoms, 384 k-points): from 5 s (bands at 405 k-points) to 26 s (bands at 320 k-points) on 16 vCPUs, summing to 79 s.", "BoltzTraP2, band interpolation and Boltzmann transport, 4 runs (7 atoms): from 6 s (6 bands, 75 irreducible k-points) to 15 s (7 bands, 1,071 irreducible k-points) on 4 vCPUs (AMD EPYC), summing to 37 s.", "Together these used 27 vCPU-minutes."]}}